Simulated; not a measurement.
{"formula": "Mg2SiO4", "space_group": "Pnma", "property": "relaxed structure and ground state", "method": {"name": "optB86b-vdW", "program": "VASP 6.6.1", "in_general": "The crystal is relaxed with density functional theory in VASP, a plane-wave PAW code, using optB86b-vdW, a nonlocal van der Waals functional, with spin. DFT starts from a learned potential's guess (PET-MAD or PET-OMat) where that lies near the starting structure, and from the starting structure too where the guess goes far. A few collinear magnetic orders are tried wherever a moment survives, and the relaxation keeps the starting symmetry unless such an order lowers it. All this is at 0 K, for perfectly ordered crystals, without zero-point energy, spin–orbit coupling or a Hubbard U. VASP gives the energies, forces and stresses, and our own optimiser moves the atoms and the cell, with the stress corrected for the finite cutoff."}, "structure": {"cell": {"a": 10.228, "b": 6.002, "c": 4.781}, "sites": [["Mg", "4a", 0, 0, 0], ["Mg", "4c", 0.2231, 0.25, 0.4912], ["Si", "4c", 0.4062, 0.25, 0.9264], ["O", "4c", 0.054, 0.25, 0.7226], ["O", "4c", 0.4084, 0.25, 0.267], ["O", "8d", 0.1633, 0.532, 0.2756]], "relaxed_in": "optB86b-vdW", "starting_structure": "a measured one from the Crystallography Open Database", "before_relaxation": {"space_group": "Pnma", "cell": {"a": 10.201, "b": 5.983, "c": 4.755}, "sites": [["Mg", "4a", 0, 0, 0], ["Mg", "4c", 0.2227, 0.25, 0.4915], ["Si", "4c", 0.406, 0.25, 0.9264], ["O", "4c", 0.0531, 0.25, 0.7211], ["O", "4c", 0.4084, 0.25, 0.2653], ["O", "8d", 0.1627, 0.5332, 0.2778]]}}, "values": {"volume_Å3_per_atom": 10.48, "density_g_per_cm3": 3.18, "formation_energy_eV_per_atom": -2.991, "band_gap_eV": 4.82, "least_direct_gap_eV": 4.82, "magnetic_order": "none"}, "measured": ["Measured at an unlisted temperature: a = 10.201 Å, b = 5.983 Å and c = 4.755 Å (Yamazaki and Toraya, Journal of Applied Crystallography, 1999; COD 9014297). The relaxed volume is 1.1% larger. In the measured cell, the relaxed fractional coordinates put every atom within 0.02 Å of its measured place."], "notes_on_the_results": {"notes": ["Relaxed Mg₂SiO₄: space group Pnma, 28 atoms in the primitive cell, 10.48 Å³ per atom, 3.18 g/cm³", "Neighbours: Mg1 has 6 O (2 at 2.08, 2 at 2.09 and 2 at 2.14 Å) [MgO₆ octahedron, angles 75 to 105°]. Mg2 has 6 O at 2.05 to 2.22 Å [MgO₆ octahedron, angles 72 to 109°]. Si has 4 O (1 at 1.63, 2 at 1.65 and 1 at 1.67 Å) [SiO₄ tetrahedron, angles 102 to 116°]. O1 has 1 Si at 1.67 Å and 3 Mg (1 at 2.05 and 2 at 2.08 Å). O2 has 1 Si at 1.63 Å and 3 Mg (2 at 2.09 and 1 at 2.18 Å). O3 has 1 Si at 1.65 Å and 3 Mg (1 at 2.07, 1 at 2.14 and 1 at 2.22 Å). The shortest Mg–Si distance is 2.71 Å, Mg–Mg 3.00 Å and Si–Si 3.63 Å.", "Formation energy: −2.991 eV per atom, from hcp Mg (space group P6_3/mmc), Si (space group Fd-3m) and O₂ molecules.", "Magnetism: no moments survive from a start with parallel spins.", "Band gap (optB86b-vdW): 4.82 eV, direct, at Γ."]}, "run_times": {"this_calculation": ["VASP, optB86b-vdW single point, 2 runs (28 atoms): 70 s (16 k-points, spin-polarised, light settings) and 1.8 min (105 k-points) on 32 vCPUs (Intel Xeon).", "The learned potential PET-OMat, finite-difference Hessian to precondition DFT's relaxation (28 atoms): 10 s on 4 vCPUs (AMD EPYC).", "VASP, optB86b-vdW relaxation (28 atoms, 16 k-points, 3 steps): 2.1 min on 32 vCPUs (AMD EPYC).", "VASP, optB86b-vdW single point with band energies (28 atoms, 36 k-points, bands at 76 k-points): 4.3 min on 32 vCPUs (Intel Xeon).", "Together these used 5.0 vCPU-hours."]}}